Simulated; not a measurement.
{"reaction": "[WO₃(OH)]⁻ + C₆H₈O₇ ⇌ [WO₂(C₆H₆O₇)(OH)]⁻ + H₂O", "what": "Exchange of hydroxide, oxide or water for C₆H₈O₇, to give W(VI) with 1 × citrate, at a net charge of −1", "ligand": {"name": "citrate", "as_a_neutral_molecule": "C₆H₈O₇", "SMILES_without_its_movable_protons,_and_with_its_donors_numbered": "[O-:1]C(CC([O-:4])=[O:5])(CC([O-:6])=[O:7])C([O-:2])=[O:3]"}, "about": "An equilibrium in water at 25 °C and infinite dilution, of the sort that decides what wet etches, cleans and polishes dissolve and keep in solution. A complex here has one central atom, and is given in its lowest form found, with whatever number of bound waters that has. Ions and ligands are crossed to fill series, so many of these species would really precipitate, polymerise or react further, or form too slowly to be seen, and none of that is considered.", "series": ["Exchange of hydroxide, oxide or water for C₆H₈O₇, to give M(VI) with 1 × citrate, at a net charge of −1", "Exchange of hydroxide, oxide or water for L, with a charge of 0, to give W(VI) with 1 × L, at a net charge of −1", "Exchange of hydroxide, oxide or water for C₆H₈O₇, to give W(VI) with n × citrate, at a net charge of −1", "Exchange of hydroxide, oxide or water for C₆H₈O₇, to give W(VI) with 1 × citrate, at a net charge of q"], "method": {"solvent": "There are two models of the water, both inside a continuum. The fuller one gives each solute 12 explicit outer waters, beyond any that are bound to its centre. The other has no outer waters. The continuum has no hydrogen bonds, and hydrates small or highly charged ions too weakly, so without outer waters a reaction that neutralises charge is often too favourable by many powers of ten.", "structures": "The learned potential OrbMol-v2, with a cheap continuum and corrections from DFT, searched the number of bound waters, the donors, the protons' places, the shape and the conformation. The lowest forms were then relaxed in B3LYP-D4 by PySCF, in C-PCM water with SMD's radii, with def2-SVP on H to F, def2-TZVP on heavier atoms (less the main groups' f functions), and diffuse functions on N, chalcogens and halogens. They were ranked by their free energy in ωB97M-V, the main method, less 8 kJ/mol for each bound water, which is our estimate of its gain from outer waters. The lowest was given outer waters, as were any close second and any likely form with one or two more bound waters, which may last only among outer ones. The lowest of those was then taken, by that method and the potential's vibrations, or by DFT's own where those were in doubt. It's used in every method. The model with no outer waters uses the form from which that cluster was begun, which needn't be its own lowest. Except under its clusters, a species is described below as it is with no outer waters.", "outer_waters": "The learned potential searched about 250 arrangements of the outer waters on that form, and B3LYP-D4 relaxed the whole of the likeliest cluster in which the solute keeps its protons and ligands. Its vibrations are from one-sided differences of DFT's forces, less the potential's estimate of their anharmonic error. A solute X has the chemical potential of X(H₂O)₁₂, less that of (H₂O)₁₂ at a twelfth of the liquid's concentration. One minimum so stands for the liquid's many arrangements. Bound waters may come off as it relaxes, which leaves more than 12 outer ones, and those further ones are subtracted at water's own chemical potential. The solute's conformation isn't searched again among the waters, so it may keep an inner hydrogen bond that they would really open. A free ligand, or an ion with only water's ligands, usually has the mean of two or three independent searches. Any CCSD(T) value with outer waters is ωB97M-V's, plus what CCSD(T) changes in the reaction without them, in which each proton is for this counted as H₃O⁺ less H₂O. There is none if a species has another form among the waters.", "free_energies": "All methods share the terms for nuclear motion: a rigid rotor with B3LYP-D4's unscaled harmonic vibrations, from differences of its forces, with Grimme's free-rotor entropy for modes under about 100 cm⁻¹. Small imaginary wavenumbers, which waters' nearly free turns often give, count as real. The terms include the spin's multiplicity and the symmetry number, which for a complex and its clusters is that of its donors on the nearest ideal polyhedron, halved if it's chiral and its ligand isn't. A linear complex has the whole molecule's, if that is larger. Other forms, conformers and orbital degeneracy aren't counted. Solutes are at 1 mol/L, and water is the pure liquid.", "stand_ins": "So it searched again, with a closed-shell element standing in for the centre, for the forms and outer waters of [WO₃(OH)]⁻, and for the forms and outer waters of [WO₂(C₆H₆O₇)(OH)]⁻. DFT relaxed both results with the real element, and the second was taken if it was clearly lower or a new form.", "open_forms": "Where one of the free ligand's lowest forms was closed by a hydrogen bond from an acidic OH, its open conformers were searched too, and the lowest was also given outer waters, unless it lay far higher.", "energies": "Final energies are single points by PySCF, in the def2-TZVPD basis with density fitting, in SMD's continuum of water at 25 °C, with SMD18's radii for Br and I and at least 2 Å for each metal. Elements past Kr have def2's scalar-relativistic core potentials, and there is no other relativity, no spin–orbit coupling and no counterpoise correction. The second continuum is C-PCM, with 1.2 times the van der Waals radii (1.32 Å for H, and at least 2.4 Å for metals) and no surface tensions. The values in a vacuum are on the same structures. There most ions with two or more negative charges don't bind their last electrons, which only the basis holds in.", "water": "With outer waters, a water molecule's chemical potential is the step from (H₂O)₁₂ to (H₂O)₁₃, by the means of about 16 searches of each. Without them, it's that of one molecule in the continuum, at 55.34 mol/L.", "properties": "Charges, spins and Wiberg's bond orders are of ωB97M-V's orbitals in SMD, in intrinsic atomic orbitals that are built on the free atoms' Hartree–Fock orbitals. The frontier levels are that calculation's too, where the lowest empty one is often a diffuse state, and the dipole is about the centre of mass.", "tests": "Of 464 species that were searched again with twice the starts, 13 came out over 14 kJ/mol lower with outer waters, which is 2.5 powers of ten in a constant, and 13 as much higher. The largest fall was 25 kJ/mol. Of 925 searches of outer waters on ions that had several, 1 ended over 25 kJ/mol above their middle one, or the lower of two. Such a stray is left out, but wouldn't be noticed in a complex with a ligand, which nearly always has only one. In 189 reactions with no outer waters, ωB97M-V/def2-QZVPPD was 2.9 kJ/mol from the main method on average (4.2% of their free energies' mean size). In 189 reactions with no outer waters, ωB97M-V by Psi4 was 0.9 kJ/mol from the main method on average (1.3% of their free energies' mean size).", "runs": "The runs below include those on rival forms, whose warnings needn't apply to the forms that are used."}, "results": [{"model": "with 12 outer waters", "equation": "[WO₃(OH)]⁻ + C₆H₈O₇ ⇌ [WO₂(C₆H₆O₇)(OH)]⁻ + H₂O", "known_error": "We found too few measured constants of this sort to check it. As a rough guide, this is the check of our binding constants. Against 553 binding constants that were measured, or follow from measured constants, ωB97M-V's values with 12 outer waters were 2.5 powers of ten off on average (50% of their mean size), with a mean error of +1.8.", "scatter": "Independent searches of one solute's outer waters scatter by about 6 kJ/mol, which here is a standard deviation of about 1.4 in the value.", "log₁₀ K of exchange": {"ωB97M-V": 9.3, "PBE0-D3(BJ)": 7.4, "r²SCAN-D4": 8.8}, "agreement": "The 3 methods agree in sign, and span 1.9, or 20% of ωB97M-V's value. They share the structures and the model of the water, whose errors aren't in that spread."}, {"model": "with no outer waters", "equation": "[WO₃(OH)]⁻ + C₆H₈O₇ ⇌ [WO₂(C₆H₆O₇)(OH)]⁻ + H₂O", "known_error": "We found too few measured constants of this sort to check it. As a rough guide, this is the check of our binding constants. Against 553 binding constants that were measured, or follow from measured constants, ωB97M-V's values with no outer waters were 9.3 powers of ten off on average (185% of their mean size), with a mean error of +9.3.", "log₁₀ K of exchange": {"ωB97M-V": 8.4, "PBE0-D3(BJ)": 7.9, "r²SCAN-D4": 9.0, "LC-ωPBE-D3(BJ)": 9.5}, "agreement": "The 4 methods agree in sign, and span 1.6, or 19% of ωB97M-V's value. They share the structures and the model of the water, whose errors aren't in that spread.", "in_another_continuum": {"ωB97M-V in C-PCM": 11.5}}], "free_energy's_parts_kJ_per_mol": {"ωB97M-V energy in a vacuum": -122.2, "ωB97M-V SMD solvation": 48.6, "B3LYP-D4 nuclear motion, with spin and symmetry": 25.4, "total with no outer waters": -48.1, "ωB97M-V change to the model with outer waters": -4.7, "total with 12 outer waters": -52.8}, "species": [{"species": "[WO₃(OH)]⁻", "spin": "singlet", "coordination_number": 4, "shape": "tetrahedral", "bonds_to_the_centre": [{"donor": "O", "B3LYP-D4_lengths_Å": [1.763, 1.764, 1.764], "ωB97M-V_bond_orders": [1.48, 1.46, 1.46]}, {"donor": "OH", "B3LYP-D4_lengths_Å": [1.92], "ωB97M-V_bond_orders": [0.77]}], "ωB97M-V_charges_e": {"W": 2.06, "O, on average": -0.88, "OH": -0.44}, "most_positive_proton": {"on": "O", "ωB97M-V_charge_e": 0.421, "B3LYP-D4_bond_length_Å": 0.972}, "ωB97M-V_levels_eV": {"highest filled": -10.281, "lowest empty": 0.87}, "ωB97M-V_dipole_D": 5.67, "ωB97M-V_SMD_solvation_energy_kJ_per_mol": -296.2, "B3LYP-D4_zero_point_energy_kJ_per_mol": 54.7, "symmetry_number": 3, "searched": {"relaxations by the learned potential": 528, "constitutions ranked by DFT": 26, "forms that DFT began to relax": 17}, "other_forms": [{"form": "[WO₂(OH)₃]⁻", "spin": "singlet", "shape": "trigonal bipyramidal", "donors": {"O": 2, "OH": 3}, "free_energy_above_it_with_no_outer_waters_kJ_per_mol": {"ωB97M-V": 18.7, "PBE0-D3(BJ)": 23.8, "r²SCAN-D4": 16.5, "LC-ωPBE-D3(BJ)": 19.2}}, {"form": "[WO₂(OH)₃(H₂O)]⁻", "spin": "singlet", "shape": "octahedral", "donors": {"O": 2, "OH": 3, "H₂O": 1}, "free_energy_above_it_with_no_outer_waters_kJ_per_mol": {"ωB97M-V": 30.1, "PBE0-D3(BJ)": 40.4, "r²SCAN-D4": 26.9, "LC-ωPBE-D3(BJ)": 34.2}}], "forms_compared_with_outer_waters": {"about": "Each is from its own search, and as DFT left it. Their free energies are by ωB97M-V and the learned potential's vibrations, and are unsure by about 10 kJ/mol. ", "forms": [{"form": "[WO₃(OH)]⁻", "spin": "singlet", "shape": "tetrahedral", "donors": {"O": 3, "OH": 1}, "free_energy_kJ_per_mol": 0}, {"form": "[WO₂(OH)₃(H₂O)]⁻", "spin": "singlet", "shape": "octahedral", "donors": {"O": 2, "OH": 3, "H₂O": 1}, "free_energy_kJ_per_mol": 12}]}, "its_clusters_with_outer_waters": [{"hydrogen_bonds_given_to_the_outer_waters": 1, "hydrogen_bonds_taken_from_them": 6, "ωB97M-V_charge_on_them_e": -0.22, "B3LYP-D4_bonds_to_the_centre_Å": {"O": [1.767, 1.769, 1.77], "OH": [1.892]}, "ωB97M-V_chemical_potential_less_that_with_no_outer_waters_kJ_per_mol": 5.7}, {"hydrogen_bonds_given_to_the_outer_waters": 1, "hydrogen_bonds_taken_from_them": 7, "ωB97M-V_charge_on_them_e": -0.25, "B3LYP-D4_bonds_to_the_centre_Å": {"O": [1.768, 1.771, 1.773], "OH": [1.878]}, "ωB97M-V_chemical_potential_less_that_with_no_outer_waters_kJ_per_mol": -3.4}]}, {"species": "C₆H₈O₇", "spin": "singlet", "the_ligands'_movable_protons_are_on": {"alcohol O": 1, "carboxyl O (like atom 4)": 2, "carboxyl O (like atom 2)": 1}, "most_positive_proton": {"on": "O", "ωB97M-V_charge_e": 0.437, "B3LYP-D4_bond_length_Å": 0.977}, "ωB97M-V_most_negative_donor's_charge_e": -0.63, "ωB97M-V_levels_eV": {"highest filled": -10.718, "lowest empty": 0.805}, "ωB97M-V_dipole_D": 6.27, "ωB97M-V_SMD_solvation_energy_kJ_per_mol": -93.7, "B3LYP-D4_zero_point_energy_kJ_per_mol": 398.0, "symmetry_number": 1, "searched": {"relaxations by the learned potential": 528, "constitutions ranked by DFT": 5, "forms that DFT began to relax": 12}, "other_forms": [{"form": "C₆H₈O₇", "spin": "singlet", "the_ligands'_movable_protons_are_on": {"alcohol O": 1, "carboxyl O (like atom 4)": 2, "carboxyl O (like atom 2)": 1}, "conformation": "closed by a hydrogen bond from an acidic OH to another of its oxygens", "free_energy_above_it_with_no_outer_waters_kJ_per_mol": {"ωB97M-V": 4.2, "PBE0-D3(BJ)": 1.1, "r²SCAN-D4": 2.1, "LC-ωPBE-D3(BJ)": 2.2}}], "forms_compared_with_outer_waters": {"about": "Each is from its own search, and as DFT left it. Their free energies are by ωB97M-V and the learned potential's vibrations, and are unsure by about 10 kJ/mol. ", "forms": [{"form": "C₆H₈O₇", "spin": "singlet", "the_ligands'_movable_protons_are_on": {"alcohol O": 1, "carboxyl O (like atom 4)": 2, "carboxyl O (like atom 2)": 1}, "free_energy_kJ_per_mol": 0}, {"form": "C₆H₈O₇", "spin": "singlet", "the_ligands'_movable_protons_are_on": {"alcohol O": 1, "carboxyl O (like atom 4)": 2, "carboxyl O (like atom 2)": 1}, "conformation": "closed by a hydrogen bond from an acidic OH to another of its oxygens", "free_energy_kJ_per_mol": 3}]}, "its_clusters_with_outer_waters": [{"hydrogen_bonds_given_to_the_outer_waters": 3, "hydrogen_bonds_taken_from_them": 6, "ωB97M-V_charge_on_them_e": 0.13, "ωB97M-V_chemical_potential_less_that_with_no_outer_waters_kJ_per_mol": -11.0}, {"hydrogen_bonds_given_to_the_outer_waters": 3, "hydrogen_bonds_taken_from_them": 5, "ωB97M-V_charge_on_them_e": 0.15, "ωB97M-V_chemical_potential_less_that_with_no_outer_waters_kJ_per_mol": -15.3}, {"hydrogen_bonds_given_to_the_outer_waters": 3, "hydrogen_bonds_taken_from_them": 6, "ωB97M-V_charge_on_them_e": 0.14, "ωB97M-V_chemical_potential_less_that_with_no_outer_waters_kJ_per_mol": -0.6}]}, {"species": "[WO₂(C₆H₆O₇)(OH)]⁻", "spin": "singlet", "coordination_number": 6, "shape": "distorted octahedral", "opposite_each_other": ["O and carboxyl O (like atom 2) of C₆H₆O₇", "O and carboxyl O (like atom 4) of C₆H₆O₇"], "bonds_to_the_centre": [{"donor": "alcohol O of C₆H₆O₇", "B3LYP-D4_lengths_Å": [1.957], "ωB97M-V_bond_orders": [0.7]}, {"donor": "carboxyl O (like atom 2) of C₆H₆O₇", "B3LYP-D4_lengths_Å": [2.199], "ωB97M-V_bond_orders": [0.32]}, {"donor": "carboxyl O (like atom 4) of C₆H₆O₇", "B3LYP-D4_lengths_Å": [2.459], "ωB97M-V_bond_orders": [0.15]}, {"donor": "O", "B3LYP-D4_lengths_Å": [1.74, 1.747], "ωB97M-V_bond_orders": [1.62, 1.61]}, {"donor": "OH", "B3LYP-D4_lengths_Å": [1.929], "ωB97M-V_bond_orders": [0.78]}], "ωB97M-V_charges_e": {"W": 2.04, "C₆H₆O₇": -1.12, "O, on average": -0.75, "OH": -0.42}, "the_ligands'_movable_protons_are_on": {"carboxyl O (like atom 4)": 2}, "most_positive_proton": {"on": "O", "ωB97M-V_charge_e": 0.438, "B3LYP-D4_bond_length_Å": 0.978}, "ωB97M-V_levels_eV": {"highest filled": -10.041, "lowest empty": 0.829}, "ωB97M-V_dipole_D": 14.5, "ωB97M-V_SMD_solvation_energy_kJ_per_mol": -310.5, "B3LYP-D4_zero_point_energy_kJ_per_mol": 394.2, "symmetry_number": 0.5, "searched": {"relaxations by the learned potential": 616, "constitutions ranked by DFT": 64, "forms that DFT began to relax": 18}, "other_forms": [{"form": "[WO(C₆H₅O₇)(OH)₂]⁻", "spin": "singlet", "shape": "octahedral", "donors": {"alcohol O of C₆H₅O₇": 1, "carboxyl O (like atom 4) of C₆H₅O₇": 1, "carboxyl O (like atom 2) of C₆H₅O₇": 1, "OH": 2, "O": 1}, "the_ligands'_movable_protons_are_on": {"carboxyl O (like atom 4)": 1}, "free_energy_above_it_with_no_outer_waters_kJ_per_mol": {"ωB97M-V": -3.7, "PBE0-D3(BJ)": -10.3, "r²SCAN-D4": -11.7, "LC-ωPBE-D3(BJ)": -9.1}}], "B3LYP-D4_harmonic_wavenumbers_cm⁻¹": "48 49 59 79 119 126 137 156 174 194 203 230 232 242 255 267 291 300 344 360 377 447 495 519 548 575 606 615 622 678 690 713 739 756 838 854 874 888 934 936 948 958 1080 1096 1164 1186 1201 1257 1286 1304 1320 1352 1375 1404 1426 1439 1662 1711 1766 3061 3084 3126 3157 3507 3676 3789", "B3LYP-D4_atoms_Å": "W 0.000 0.000 0.000; O 0.886 -1.467 0.946; C 2.284 -1.622 0.943; C 2.714 -2.482 -0.262; C 2.180 -2.007 -1.584; O 1.315 -1.148 -1.732; O 2.722 -2.626 -2.616; C 2.740 -2.334 2.231; C 2.421 -1.584 3.507; O 1.568 -1.939 4.300; O 3.139 -0.487 3.765; C 2.895 -0.203 0.805; O 2.079 0.650 0.306; O 4.055 0.039 1.160; H 3.810 -2.553 -0.327; H 2.337 -3.508 -0.119; H 2.241 -3.310 2.276; H 3.827 -2.496 2.176; O -1.326 -0.898 -0.696; O 0.118 1.384 -1.338; O -0.702 0.847 1.348; H 2.320 -2.311 -3.450; H 3.764 -0.283 3.033; H 0.881 1.981 -1.297", "forms_compared_with_outer_waters": {"about": "Each is from its own search, and as DFT left it. Their free energies are by ωB97M-V and the learned potential's vibrations, and are unsure by about 10 kJ/mol. ", "forms": [{"form": "[WO₂(C₆H₆O₇)(OH)]⁻", "spin": "singlet", "shape": "octahedral", "donors": {"alcohol O of C₆H₆O₇": 1, "carboxyl O (like atom 4) of C₆H₆O₇": 1, "carboxyl O (like atom 2) of C₆H₆O₇": 1, "O": 2, "OH": 1}, "the_ligands'_movable_protons_are_on": {"carboxyl O (like atom 4)": 2}, "free_energy_kJ_per_mol": 0}, {"form": "[WO(C₆H₅O₇)(OH)₂]⁻", "spin": "singlet", "shape": "octahedral", "donors": {"alcohol O of C₆H₅O₇": 1, "carboxyl O (like atom 4) of C₆H₅O₇": 1, "carboxyl O (like atom 2) of C₆H₅O₇": 1, "OH": 2, "O": 1}, "the_ligands'_movable_protons_are_on": {"carboxyl O (like atom 4)": 1}, "free_energy_kJ_per_mol": 2}]}, "its_clusters_with_outer_waters": [{"hydrogen_bonds_given_to_the_outer_waters": 3, "hydrogen_bonds_taken_from_them": 8, "ωB97M-V_charge_on_them_e": -0.1, "B3LYP-D4_bonds_to_the_centre_Å": {"alcohol O of C₆H₆O₇": [1.956], "carboxyl O (like atom 2) of C₆H₆O₇": [2.19], "carboxyl O (like atom 4) of C₆H₆O₇": [2.35], "O": [1.751, 1.764], "OH": [1.896]}, "ωB97M-V_chemical_potential_less_that_with_no_outer_waters_kJ_per_mol": -21.5}], "the_first_cluster's_B3LYP-D4_atoms_Å": "W 0.000 0.000 0.000; O 0.709 -1.511 1.020; C 2.088 -1.709 1.192; C 2.634 -2.554 0.023; C 2.273 -1.987 -1.323; O 1.531 -1.008 -1.471; O 2.790 -2.604 -2.348; C 2.361 -2.451 2.519; C 1.829 -1.718 3.735; O 0.637 -1.728 4.024; O 2.674 -1.041 4.489; C 2.754 -0.307 1.132; O 1.963 0.619 0.747; O 3.958 -0.148 1.384; H 3.727 -2.662 0.083; H 2.206 -3.568 0.080; H 1.838 -3.415 2.460; H 3.437 -2.644 2.607; O -1.182 -0.887 -0.963; O 0.304 1.463 -1.167; O -0.953 0.747 1.265; H 2.404 -2.213 -3.215; H 3.642 -1.075 4.189; H 0.918 2.236 -0.928; O 1.931 3.450 -0.737; H 2.695 3.054 -1.218; H 2.231 3.536 0.203; O 5.215 2.287 1.104; H 4.773 1.408 1.188; H 5.910 2.282 1.779; O 1.611 1.206 -3.689; H 1.059 1.189 -2.878; H 1.656 0.273 -3.983; O 3.787 2.028 -2.223; H 4.410 2.522 -2.777; H 3.091 1.699 -2.846; O -3.315 -2.389 -0.108; H -4.089 -2.149 -0.641; H -2.572 -1.867 -0.493; O -3.135 -0.854 2.265; H -3.282 -1.427 1.482; H -2.403 -0.271 1.985; O -0.930 -1.882 -3.543; H -0.999 -1.546 -2.619; H -1.198 -2.812 -3.490; O 5.152 -0.999 3.672; H 5.607 -0.237 4.063; H 4.898 -0.714 2.763; O 2.945 3.725 1.803; H 2.576 3.153 2.516; H 3.807 3.299 1.587; O -0.359 0.950 3.967; H -0.105 0.024 4.155; H -0.610 0.931 3.018; O 2.140 2.085 3.901; H 1.222 1.712 3.922; H 2.709 1.300 3.906; O 1.605 -1.561 -4.394; H 0.650 -1.722 -4.152; H 1.731 -1.917 -5.287"}], "run_times": ["a search by a learned potential (OrbMol-v2, with a cheap continuum), with single points by B3LYP-D4 in C-PCM water in PySCF, 2 runs (3 to 15 atoms): 18 to 55 s each on 8 vCPUs (AMD EPYC, Intel Xeon).", "relaxation of the likeliest forms by B3LYP-D4 in C-PCM water, in PySCF, 2 runs (3 to 9 atoms): 17 to 151 s each on 4 vCPUs (AMD EPYC).", "a search by a learned potential (OrbMol-v2, with a cheap continuum), with single points and forces by B3LYP-D4 in C-PCM water in PySCF (15 atoms): 215 s on 8 vCPUs (Intel Xeon).", "relaxation of the likeliest forms by B3LYP-D4 in C-PCM water, in PySCF, 5 runs (12 to 21 atoms): 144 to 549 s each on 8 vCPUs (AMD EPYC, Intel Xeon).", "a search by a learned potential (OrbMol-v2, with a cheap continuum and a closed-shell stand-in for the centre), with single points by B3LYP-D4 in C-PCM water in PySCF (15 atoms): 76 s on 8 vCPUs (AMD EPYC).", "a search by a learned potential (OrbMol-v2, with a cheap continuum and a closed-shell stand-in for the centre), with single points and forces by B3LYP-D4 in C-PCM water in PySCF (15 atoms): 191 s on 8 vCPUs (AMD EPYC).", "vibrations by B3LYP-D4 in C-PCM water, in PySCF, 4 runs (3 to 12 atoms): 5 to 345 s each on 4 vCPUs (AMD EPYC).", "def2-TZVPD single points in PySCF, in four functionals in SMD water, and in ωB97M-V also in C-PCM and a vacuum, 12 runs (3 to 21 atoms): 11 to 1,113 s each on 4 vCPUs (AMD EPYC, Intel Xeon).", "a search for forms with more bound waters by a learned potential (OrbMol-v2, with a cheap continuum), with single points by B3LYP-D4 in C-PCM water in PySCF, 2 runs (15 to 27 atoms): 35 to 103 s each on 8 vCPUs (AMD EPYC).", "a search of outer waters by a learned potential (OrbMol-v2, with a cheap continuum), 12 runs (42 to 60 atoms): 516 to 1,247 s each on 32 vCPUs (AMD EPYC, Intel Xeon).", "relaxation with outer waters by B3LYP-D4 in C-PCM water, in PySCF, 14 runs (42 to 57 atoms): 523 to 1,266 s each on 16 vCPUs (AMD EPYC, Intel Xeon).", "a search of outer waters by a learned potential (OrbMol-v2, with a cheap continuum), with a closed-shell stand-in for the centre, 6 runs (42 to 60 atoms): 504 to 1,747 s each on 32 vCPUs (AMD EPYC, Intel Xeon).", "def2-TZVPD single points in PySCF, in three functionals in SMD water, 4 runs (42 to 48 atoms): 573 to 1,186 s each on 16 vCPUs (AMD EPYC, Intel Xeon).", "vibrations with outer waters by B3LYP-D4 in C-PCM water, in PySCF, 15 runs (42 to 60 atoms): 1,590 to 5,357 s each on 32 vCPUs (AMD EPYC, Intel Xeon).", "a search by a learned potential (OrbMol-v2, with a cheap continuum), with single points by B3LYP-D4 in C-PCM water in PySCF (21 atoms): 308 s on 16 vCPUs (AMD EPYC).", "a search by a learned potential (OrbMol-v2, with a cheap continuum), with single points and forces by B3LYP-D4 in C-PCM water in PySCF, 2 runs (21 to 33 atoms): 368 to 1,324 s each on 16 vCPUs (AMD EPYC).", "vibrations by B3LYP-D4 in C-PCM water, in PySCF, 4 runs (21 to 24 atoms): 385 to 1,394 s each on 16 vCPUs (AMD EPYC).", "def2-TZVPD single points in PySCF, in three functionals in SMD water, 8 runs (57 to 60 atoms): 830 to 1,777 s each on 32 vCPUs (AMD EPYC, Intel Xeon).", "relaxation of the likeliest forms by B3LYP-D4 in C-PCM water, in PySCF, 2 runs (27 atoms): 749 to 1,458 s each on 16 vCPUs (AMD EPYC).", "a search by a learned potential (OrbMol-v2, with a cheap continuum and a closed-shell stand-in for the centre), with single points and forces by B3LYP-D4 in C-PCM water in PySCF (33 atoms): 1,252 s on 16 vCPUs (AMD EPYC).", "def2-TZVPD single points in PySCF, in four functionals in SMD water, and in ωB97M-V also in C-PCM and a vacuum, 6 runs (24 to 27 atoms): 886 to 1,421 s each on 8 vCPUs (AMD EPYC, Intel Xeon).", "relaxation with outer waters by B3LYP-D4 in C-PCM water, in PySCF, 4 runs (60 atoms): 1,508 to 1,856 s each on 32 vCPUs (AMD EPYC, Intel Xeon)."]}